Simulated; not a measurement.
{"formula": "Ni6Ge2Si", "space_group": "P-62m", "property": "orbital make-up of the electronic states", "method": {"name": "r²SCAN, with Löwdin's projections of the states", "program": "our DFT code", "known_error": "In our tests on 61 crystals, our DFT code and VASP agreed within 0.05 eV on a centre and 1 point on a share nine times in ten, but another choice of orbitals often changes a share by 10 to 60% of itself, and typically moves a centre by 0.1 eV, or by 0.3 for an early metal's d and 0.7 for a metal's p."}, "notes": ["Our DFT code projects the states on free atoms' orbitals, made orthogonal by Löwdin's method, and our own script averages over energy, so counts and shares are approximate.", "A shell's centre is the mean energy of the middle 80% of its filled states, over all its element's atoms, and its marks are the means around their 10% and 90% points. Its count includes its share of the bonds, so a formally empty shell has one too.", "Energies are from the Fermi level, and states are counted down to −12 eV, or −17 for Ge 4s, Ge 4p and Si 3p. A shell may have gaps between its marks, so its centre is a mean and needn't be a level. Weight in a distant band can pull a mark far out, and the centre too.", "Densities of states are of both spins, and are converged to about 5%, except beside narrow peaks and in dips. Those at the Fermi level are averaged over about 0.1 eV, so beside a steep edge they take in its tail.", "The rest of the states lies in shells that aren't named, such as most elements' outer s, or in no orbital, as between the atoms. Most metals' empty p shells aren't projected on, so their neighbours' counts and shares take in part of that weight."], "values": {"filled_shells": {"Ni 3d": {"electrons_per_atom": 8.9, "centre_eV": -2.06, "lower_mark_eV": -4.0, "upper_mark_eV": -0.8}, "Ge 4s": {"electrons_per_atom": 1.5, "centre_eV": -9.74, "lower_mark_eV": -11.6, "upper_mark_eV": -5.1}, "Ge 4p": {"electrons_per_atom": 3.1, "centre_eV": -4.39, "lower_mark_eV": -7.2, "upper_mark_eV": -1.6}, "Si 3p": {"electrons_per_atom": 3.1, "centre_eV": -4.85, "lower_mark_eV": -7.2, "upper_mark_eV": -2.0}}, "states_at_the_fermi_level_per_eV_per_atom": 0.26, "mean_states_per_eV_per_atom_in_ranges_from_the_fermi_level": {"−1.5 to 0 eV": 1.74, "−0.3 to 0 eV": 0.36, "0 to 0.3 eV": 0.2, "0 to 1.5 eV": 0.27}, "shares_at_the_fermi_level_percent": {"Ni 3d": 65, "Ge 4p": 16, "Si 3p": 7, "Ge 4s": 3, "the rest": 9}, "states_at_the_fermi_level_per_eV_per_atom_of_its_element": {"Ni 3d": 0.25, "Ge 4s": 0.039, "Ge 4p": 0.19, "Si 3p": 0.17}}, "structure": {"cell": {"a": 6.167, "c": 3.154}, "sites": [["Ni", "3f", 0.2587, 0, 0], ["Ni", "3g", 0.6155, 0, 0.5], ["Ge", "2c", "1/3", "2/3", 0], ["Si", "1b", 0, 0, 0.5]], "relaxed_in": "r²SCAN", "starting_structure": "a calculated one from the Open Quantum Materials Database"}, "ground_state": {"method": "r²SCAN", "program": "our DFT code", "energy_above_hull_meV_per_atom": 0, "magnetic_order": "none"}, "notes_on_the_results": {"notes": ["Within 1.5 eV of the Fermi level the density of states, per eV and atom and averaged over about 0.1 eV, is highest (4.32) at −1.25 eV. It stays above half of that from −1.53 to −1.07 eV, which reaches beyond those 1.5 eV. Within 1.5 eV of the Fermi level it is lowest (0.13) at +0.35 eV."]}, "run_times": {"this_property": ["Our DFT code, r²SCAN single point with density of states (9 atoms, 539 k-points, 3,024-point k-mesh for the density of states): 72 s on 4 vCPUs (AMD EPYC)."]}}